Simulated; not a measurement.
{"material": "TaN on BAs(110)", "family": "semiconductors under one contact", "design": {"semiconductor": "BAs", "face": "(110)", "contact": "TaN"}, "name": "TaN on BAs(110)", "semiconductor": "BAs", "semiconductor_face": "(110)", "contact": "TaN", "contact_structure": "rock salt", "contact_space_group": "Fm-3m", "spin": "none, so any magnetic order is left out", "terminating_element": null, "segregated_element": null, "method": "Periodic cells of alternating semiconductor and contact, each with two interfaces and its own orientation of the contact, which takes the strain. The learned potential PET-MAD chose each cell's endings and arrangement. Our DFT code then relaxed all but the semiconductor's middle in r²SCAN (PAW, 480 eV). A barrier joins r²SCAN's Fermi level to the bulk's HSE06 band edges through the electrostatic potential in that middle, with spin–orbit coupling in the valence edge. It and the interface energy are means of the cell's two interfaces. The interface energy is against the bulk semiconductor and a bulk supercell of the strained contact that is free to distort, at the chemical potentials given, which are in the middle of any range that is left free, and against the pure element for any added atoms. That supercell has the area in which the cell was searched, and is at least 8 Å thick. The interface energy with no reservoir has each cell at the potentials that favour it least, of those that the two crystals allow. A relaxation has settled once its forces are under 0.12 eV/Å and the next step promises under 0.03 eV, or once they are under 0.35 eV/Å and two steps have gained under 0.03 eV.", "check_against_measurements": {"summary": "The calculated electron barriers were compared with 84 published values, for cleanly laid metals and a few silicides on 16 semiconductors, and their difference between two semiconductors under one contact was 0.42 eV off (root mean square), or 0.38 eV without two partly finished cases. Diamond, SiC, GaN and ZnO were then set aside, as their barriers had been 0.6 to 1.2 eV off in separate checks of changing the contact, and on the other eleven it was 0.30 eV off, against 0.58 eV for predicting none, with barriers that were 0.16 eV too low on average, and nearly 0.4 eV on ZnS, ZnTe and CdTe. The difference between two contacts on one III–V crystal was worse than predicting none, and so was that between two nitrides or other such compounds on Si or Ge. On Ge, counting a later comparison, six of the seven contacts that were calculated under 0.35 eV measure 0.49 to 0.60. The ordered alloys, InAs, GaSb, AlSb, AlP, BP, BAs, BeTe, CdSe, the polar faces of CdS, compound contacts on any of these but Si and Ge, hole barriers, interface energies and the effect of changing the face are unchecked.", "properties": {"electron barrier": {"bar": "missed, with an error in a change of 0.42 eV, against a bar of 0.40 and 1.50 for predicting no change, once two partly finished cases are counted", "least_change_taken_as_resolved": "0.45 eV"}}, "failed": {"a barrier's change between two contacts on one III–V crystal": "an error in a change of 0.22 eV, against a bar of 0.40 and 0.17 for predicting no change", "a barrier's change between two nitrides or other such compounds on Si or Ge": "an error in a change of 0.36 eV, against a bar of 0.40 and 0.26 for predicting no change"}}, "notes": ["with one cell, the barrier is that of the arrangement found, and another search could give a different one", "arsenic's chemical potential is against its layers as r²SCAN relaxed them, which lie much further apart than in grey arsenic", "every interface is clean and at 0 K; the search lets the outer 3 to 4 Å of each crystal mix, which for a reactive metal can take up most or all of the contact, as that may be only 11 Å thick", "the search is short and can miss the lowest arrangement, and the barriers have no image lowering or band bending", "the k-mesh is shifted to leave out the zone's centre, so states at a band's very edge aren't sampled; a negative barrier means that the Fermi level lies in the band, and its size is rough", "VASP supplied the band edges' small steps from the k-mesh to the true extrema, and the spin–orbit shift"], "caution": "Some of these results are doubtful; see the notes after them.", "electron_barrier_eV": 1.68, "hole_barrier_eV": 0.08, "hse06_band_gap_eV": 1.76, "interface_energy_J_per_m2": 1.02, "interface_energy_with_no_reservoir_J_per_m2": 1.97, "values_are": "means over the cells", "cells_without_a_result": 0, "barrier_standard_error_eV": 0.14, "barrier_standard_error_is": "from the 0.14 eV by which such a contact's cells usually scatter", "chemical_potentials_against_the_elements_eV": {"B": -0.1, "As": -0.1, "Ta": -0.96, "N": -0.96}, "cells": [{"contact_face": "(110)", "contact_strains_percent": [-5.7, -5.7], "area_angstrom2": 48.6, "formula": "As39B39N32Ta26", "electron_barrier_eV": 1.68, "hole_barrier_eV": 0.08, "interface_energy_J_per_m2": 1.02, "k_mesh": [4, 4, 1], "largest_force_eV_per_angstrom": 0.219, "relaxation_settled": false, "thickest_mixed_layer_angstrom": 0.0, "contact_atoms": 58, "contact_atoms_over_3.6_angstrom_from_the_semiconductors": 36, "structure_from_the_learned_potential": {"lattice_angstrom": [[3.384, 4.786, 0.0], [-6.769, 4.786, 0.0], [-2.562, 2.371, 34.804]], "species": ["N", "N", "N", "N", "Ta", "Ta", "Ta", "Ta", "Ta", "N", "N", "N", "N", "B", "B", "As", "B", "As", "As", "As", "B", "As", "As", "B", "B", "B", "B", "As", "As", "B", "As", "B", "As", "B", "As", "B", "As", "B", "As", "B", "As", "B", "As", "B", "As", "B", "As", "B", "As", "B", "As", "B", "As", "B", "As", "B", "As", "B", "As", "B", "As", "B", "As", "B", "As", "B", "As", "B", "As", "B", "As", "B", "As", "As", "B", "As", "As", "B", "B", "B", "B", "As", "As", "B", "As", "As", "As", "B", "As", "B", "B", "N", "N", "N", "N", "Ta", "Ta", "Ta", "Ta", "Ta", "N", "N", "N", "N", "N", "N", "N", "N", "Ta", "Ta", "Ta", "Ta", "N", "N", "N", "N", "Ta", "Ta", "Ta", "Ta", "N", "N", "N", "N", "Ta", "Ta", "Ta", "Ta", "N", "N", "N", "N", "Ta", "Ta", "Ta", "Ta"], "cartesian_positions_angstrom": [[-5.088, 4.31, -13.536], [-3.348, 6.735, -13.514], [-0.021, 4.352, -13.335], [-1.632, 1.912, -13.226], [-3.463, 3.115, -13.215], [1.79, 3.133, -13.187], [-1.868, 5.437, -12.946], [0.251, 0.837, -12.917], [0.878, 5.549, -11.789], [2.682, 4.346, -11.662], [-2.882, 4.4, -11.678], [-1.009, 6.688, -11.624], [1.257, 1.807, -11.606], [-1.503, 7.29, -10.346], [1.568, 2.281, -10.219], [-3.445, 8.226, -10.142], [-1.693, 2.338, -10.104], [-0.038, 3.624, -10.078], [-3.223, 3.664, -10.001], [-1.644, 6.076, -8.501], [-3.398, 9.503, -8.483], [-5.116, 5.932, -8.494], [1.699, 5.95, -8.437], [-3.34, 4.908, -8.43], [-0.016, 4.788, -8.393], [1.667, 2.372, -6.8], [-1.67, 7.224, -6.788], [-3.399, 8.349, -6.773], [-3.352, 3.622, -6.773], [-1.679, 2.385, -6.745], [-0.008, 3.592, -6.734], [-3.374, 4.802, -5.074], [-1.679, 5.999, -5.089], [-0.006, -0.011, -5.083], [-5.082, 5.977, -5.088], [0.0, 4.784, -5.059], [-1.693, 1.19, -5.065], [-1.692, 7.18, -3.384], [-3.384, 3.59, -3.384], [-5.077, 7.18, -3.384], [-3.384, 8.376, -3.384], [-1.692, 2.393, -3.384], [0.0, 3.59, -3.384], [-3.384, 4.786, -1.692], [-1.692, 5.983, -1.692], [-6.769, 4.786, -1.692], [-5.077, 5.983, -1.692], [0.0, 4.786, -1.692], [-1.692, 1.197, -1.692], [-1.692, 7.18, 0.0], [-3.384, 3.59, 0.0], [1.692, 2.393, 0.0], [-3.384, 8.376, 0.0], [-1.692, 2.393, 0.0], [0.0, 3.59, 0.0], [-3.384, 4.786, 1.692], [-1.692, 5.983, 1.692], [0.0, 0.0, 1.692], [-5.077, 5.983, 1.692], [0.0, 4.786, 1.692], [1.692, 5.983, 1.692], [-1.692, 7.18, 3.384], [-3.384, 3.59, 3.384], [-5.077, 7.18, 3.384], [-3.384, 8.376, 3.384], [-1.692, 2.393, 3.384], [0.0, 3.59, 3.384], [-3.394, 4.774, 5.084], [-1.701, 5.975, 5.087], [-0.004, -0.003, 5.058], [-5.081, 5.975, 5.065], [0.008, 4.8, 5.074], [-1.683, 1.212, 5.089], [-3.4, 8.376, 6.732], [-5.069, 7.167, 6.746], [-3.408, 3.56, 6.774], [0.027, 3.617, 6.772], [-1.677, 2.434, 6.788], [-1.725, 7.154, 6.799], [3.359, 4.784, 8.391], [0.035, 4.901, 8.43], [-5.081, 5.947, 8.44], [-1.74, 5.928, 8.495], [-3.409, 4.714, 8.483], [-1.654, 1.282, 8.498], [0.15, 3.655, 10.001], [-3.438, 8.406, 10.075], [-5.09, 7.114, 10.113], [-3.459, 3.434, 10.139], [-1.83, 7.069, 10.214], [-1.517, 2.492, 10.341], [-2.133, 6.597, 11.604], [-1.03, 1.898, 11.622], [0.482, 4.395, 11.682], [-4.106, 4.336, 11.668], [-5.916, 5.538, 11.805], [-3.149, 5.625, 12.894], [1.506, 5.427, 12.949], [-1.603, 7.919, 13.204], [-0.108, 3.101, 13.21], [-5.038, 6.679, 13.263], [-3.425, 9.118, 13.342], [0.017, 6.726, 13.528], [-1.743, 4.292, 13.526], [0.821, 4.326, 14.8], [-2.554, 6.687, 14.74], [-0.922, 1.847, 14.753], [-4.217, 4.356, 14.842], [-2.558, 3.116, 15.062], [-5.93, 5.527, 14.975], [-0.871, 5.509, 15.034], [-4.292, 7.838, 14.832], [-5.09, 6.7, 16.74], [-1.7, 4.327, 16.78], [-3.415, 9.077, 16.654], [-0.032, 6.701, 16.768], [1.692, 5.532, 16.418], [-1.741, 7.861, 16.398], [-0.029, 3.079, 16.384], [-3.385, 5.542, 16.425], [-4.245, 4.321, 18.063], [-0.856, 1.919, 18.055], [-2.57, 6.687, 18.19], [0.819, 4.293, 18.015], [-4.225, 7.933, 18.373], [-0.847, 5.524, 18.422], [-5.96, 5.457, 18.409], [-2.577, 3.103, 18.395], [0.028, 6.757, 20.051], [-3.459, 9.017, 20.045], [-1.704, 4.299, 20.019], [-5.099, 6.712, 19.97], [-3.457, 5.43, 20.01], [-0.014, 3.12, 19.766], [-1.69, 7.922, 19.845], [1.667, 5.494, 19.756]]}, "structure_relaxed_in_r2scan": {"lattice_angstrom": [[3.384, 4.786, 0.0], [-6.769, 4.786, 0.0], [-2.495, 2.268, 34.982]], "species": ["N", "N", "N", "N", "Ta", "Ta", "Ta", "Ta", "Ta", "N", "N", "N", "N", "B", "B", "As", "B", "As", "As", "As", "B", "As", "As", "B", "B", "B", "B", "As", "As", "B", "As", "B", "As", "B", "As", "B", "As", "B", "As", "B", "As", "B", "As", "B", "As", "B", "As", "B", "As", "B", "As", "B", "As", "B", "As", "B", "As", "B", "As", "B", "As", "B", "As", "B", "As", "B", "As", "B", "As", "B", "As", "B", "As", "As", "B", "As", "As", "B", "B", "B", "B", "As", "As", "B", "As", "As", "As", "B", "As", "B", "B", "N", "N", "N", "N", "Ta", "Ta", "Ta", "Ta", "Ta", "N", "N", "N", "N", "N", "N", "N", "N", "Ta", "Ta", "Ta", "Ta", "N", "N", "N", "N", "Ta", "Ta", "Ta", "Ta", "N", "N", "N", "N", "Ta", "Ta", "Ta", "Ta", "N", "N", "N", "N", "Ta", "Ta", "Ta", "Ta"], "cartesian_positions_angstrom": [[-5.086, 4.296, -13.636], [-3.309, 6.704, -13.629], [-0.05, 4.417, -13.253], [-1.622, 1.858, -13.232], [-3.425, 3.138, -13.203], [1.792, 3.182, -13.353], [-1.91, 5.408, -12.938], [0.296, 0.829, -12.92], [0.878, 5.564, -11.78], [2.695, 4.35, -11.737], [-2.941, 4.363, -11.675], [-1.028, 6.609, -11.574], [1.293, 1.784, -11.655], [-1.51, 7.257, -10.321], [1.568, 2.287, -10.266], [-3.447, 8.211, -10.178], [-1.724, 2.339, -10.086], [-0.034, 3.601, -10.071], [-3.255, 3.652, -9.967], [-1.646, 6.063, -8.476], [-3.417, 9.5, -8.506], [-5.122, 5.927, -8.518], [1.69, 5.951, -8.411], [-3.346, 4.897, -8.407], [-0.016, 4.778, -8.389], [1.666, 2.376, -6.815], [-1.675, 7.223, -6.771], [-3.401, 8.357, -6.783], [-3.356, 3.622, -6.748], [-1.684, 2.385, -6.737], [-0.01, 3.589, -6.732], [-3.377, 4.806, -5.062], [-1.675, 5.995, -5.082], [-0.005, -0.006, -5.084], [-5.082, 5.986, -5.098], [0.005, 4.781, -5.055], [-1.694, 1.194, -5.061], [-1.692, 7.18, -3.384], [-3.384, 3.59, -3.384], [-5.077, 7.18, -3.384], [-3.384, 8.376, -3.384], [-1.692, 2.393, -3.384], [0.0, 3.59, -3.384], [-3.384, 4.786, -1.692], [-1.692, 5.983, -1.692], [-6.769, 4.786, -1.692], [-5.077, 5.983, -1.692], [0.0, 4.786, -1.692], [-1.692, 1.197, -1.692], [-1.692, 7.18, 0.0], [-3.384, 3.59, 0.0], [1.692, 2.393, 0.0], [-3.384, 8.376, 0.0], [-1.692, 2.393, 0.0], [0.0, 3.59, 0.0], [-3.384, 4.786, 1.692], [-1.692, 5.983, 1.692], [0.0, 0.0, 1.692], [-5.077, 5.983, 1.692], [0.0, 4.786, 1.692], [1.692, 5.983, 1.692], [-1.692, 7.18, 3.384], [-3.384, 3.59, 3.384], [-5.077, 7.18, 3.384], [-3.384, 8.376, 3.384], [-1.692, 2.393, 3.384], [0.0, 3.59, 3.384], [-3.39, 4.777, 5.078], [-1.694, 5.98, 5.086], [0.001, -0.007, 5.057], [-5.079, 5.978, 5.059], [0.012, 4.799, 5.076], [-1.676, 1.212, 5.087], [-3.394, 8.374, 6.732], [-5.07, 7.166, 6.741], [-3.394, 3.569, 6.769], [0.033, 3.621, 6.777], [-1.67, 2.43, 6.787], [-1.712, 7.157, 6.795], [3.372, 4.78, 8.389], [0.044, 4.894, 8.451], [-5.07, 5.949, 8.422], [-1.734, 5.926, 8.49], [-3.404, 4.712, 8.478], [-1.64, 1.28, 8.504], [0.137, 3.64, 10.031], [-3.411, 8.375, 10.056], [-5.094, 7.118, 10.109], [-3.458, 3.446, 10.144], [-1.81, 7.057, 10.216], [-1.529, 2.495, 10.361], [-2.067, 6.592, 11.613], [-1.056, 1.828, 11.627], [0.463, 4.346, 11.76], [-4.089, 4.356, 11.675], [-5.892, 5.522, 11.779], [-3.099, 5.617, 12.931], [1.483, 5.417, 12.961], [-1.634, 7.854, 13.198], [-0.068, 3.053, 13.319], [-5.0, 6.586, 13.237], [-3.398, 9.161, 13.271], [0.014, 6.696, 13.642], [-1.76, 4.281, 13.635], [0.816, 4.302, 14.915], [-2.622, 6.655, 14.923], [-0.923, 1.792, 14.731], [-4.238, 4.247, 15.033], [-2.527, 3.081, 15.124], [-5.91, 5.483, 15.001], [-0.923, 5.51, 15.169], [-4.23, 7.857, 14.606], [-5.029, 6.666, 16.676], [-1.636, 4.205, 16.854], [-3.383, 8.99, 16.623], [0.05, 6.619, 16.845], [1.773, 5.511, 16.442], [-1.704, 7.728, 16.637], [-0.008, 2.986, 16.412], [-3.29, 5.48, 16.635], [-4.163, 4.216, 18.309], [-0.797, 1.82, 18.148], [-2.505, 6.537, 18.404], [0.897, 4.211, 18.086], [-4.184, 7.824, 18.344], [-0.767, 5.351, 18.532], [-5.871, 5.426, 18.33], [-2.493, 2.967, 18.521], [0.113, 6.664, 20.172], [-3.322, 8.986, 20.029], [-1.654, 4.164, 20.14], [-4.984, 6.584, 19.987], [-3.358, 5.401, 20.368], [0.089, 2.981, 19.821], [-1.658, 7.768, 20.013], [1.754, 5.37, 19.853]]}}], "notes_on_the_results": {"notes": ["the relaxation of cell 1 stopped before it had settled, so those values aren't a fully relaxed interface's", "at this strain the contact's ideal crystal is unstable, and distorts in the cell as it does in the bulk; the interface energy is rough, since a thin film needn't distort just as that bulk does, and each 0.03 eV an atom between them is worth about 0.3 J/m², or 28% of the interface energy", "at hole barriers under 0.23 eV the Fermi level is inside r²SCAN's own valence band, whose holes may hold the barrier up", "the search could add or remove atoms at the chemical potentials given, as if from a reservoir, and the interface energy includes what that gained; had the two crystals been their only source, with pure elements left over, the same cells would give 1.97 J/m², or less if those elements reacted in turn"]}, "run_times": ["structure search with the learned potential PET-MAD (136 atoms): 504 s on 16 vCPUs (Intel Xeon).", "r²SCAN relaxation in our DFT code (136 atoms): 505 s on 16 vCPUs (AMD EPYC).", "r²SCAN single point in our DFT code (136 atoms): 376 s on 16 vCPUs (AMD EPYC).", "relaxation of the strained bulk contact with the learned potential PET-MAD (2 atoms): 15 s on 4 vCPUs (AMD EPYC).", "relaxations of a shaken bulk supercell with the learned potential PET-MAD (48 atoms): 50 s on 16 vCPUs (AMD EPYC).", "r²SCAN relaxation of a bulk supercell of the contact in our DFT code (48 atoms): 183 s on 16 vCPUs (Intel Xeon).", "r²SCAN single point of a bulk supercell of the contact in our DFT code, 2 runs (48 atoms): 230 to 234 s each on 16 vCPUs (Intel Xeon).", "r²SCAN single points of the bulk references in our DFT code (2 atoms): 4 s on 16 vCPUs (AMD EPYC)."]}